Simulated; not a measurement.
{"formula": "BaGd2ZnO5", "space_group": "Pnma", "property": "the electronic and static permittivities, Born charges and optical vibrations at Γ", "method": {"name": "the dielectric response, starting from the crystal as relaxed in r²SCAN+D3", "program": "our DFT code", "run_in": "r²SCAN+D3, with HSE06's ε∞", "by_quantity": ["birefringence: HSE06, on the structure from r²SCAN+D3, of the electrons alone, at long wavelengths; in size", "electronic permittivity: HSE06, on the structure from r²SCAN+D3", "refractive index: HSE06, on the structure from r²SCAN+D3, of the electrons alone, at long wavelengths"], "in_general": "Perturbation theory gives the electronic permittivity and, except in most magnets, the Born charges. Where it can't take the ground state's functional, another stands in. Harmonic vibrations give the ions' part. Against measurements, r²SCAN's electronic permittivity was typically 5% off (HSE06's 2%), at worst 31% high or 66% low, and the top frequency 3%. Across 120 crystals, r²SCAN's static permittivity was typically 4% off below 20, and 21% above. Our DFT code gives the electrons' response and force constants. A repeat uses VASP. Our own scripts take slopes where runs give only forces or Berry phases, impose symmetry and sum rules, find the modes, and apply Gonze and Lee's formulas."}, "caution": "Some of these results are doubtful; see the notes after them.", "values": {"electronic_permittivity": "4.12 (in HSE06, on the structure from r²SCAN+D3)", "static_permittivity": 20.2, "refractive_index": "2.029 (in HSE06, on the structure from r²SCAN+D3)", "birefringence": "0.022 (in HSE06, on the structure from r²SCAN+D3)", "lowest_optical_vibration_at_Γ_in_cm⁻¹": "53 (in r²SCAN+D3)", "highest_vibration_at_Γ_without_the_longitudinal_shift_in_cm⁻¹": "597 (in r²SCAN+D3)", "highest_vibration_at_Γ_with_the_longitudinal_shift_in_cm⁻¹": 603}, "structure": {"cell": {"a": 12.423, "b": 5.749, "c": 7.118}, "sites": [["Ba", "4c", 0.0994, 0.25, 0.0767], ["Gd", "4c", 0.2073, 0.25, 0.6197], ["Gd", "4c", 0.4253, 0.25, 0.8991], ["Zn", "4c", 0.3494, 0.25, 0.3089], ["O", "4c", 0.4005, 0.25, 0.5704], ["O", "8d", 0.065, 0.5051, 0.6692], ["O", "8d", 0.2247, 0.0036, 0.3557]], "relaxed_in": "r²SCAN+D3", "starting_structure": "a measured one from the Crystallography Open Database"}, "notes_on_the_results": {"notes": ["Our DFT code calculated the vibrations at Γ and the Born charges in r²SCAN+D3, from the forces and the Berry phases with atoms moved, for the relaxed crystal, in its magnetic order. Perturbation theory here doesn't take that functional with spin, so the electronic permittivity is HSE06's, on the same structure. The field's k-mesh was a little too coarse. So the response is corrected by half of the change that PBEsol shows from that mesh to a converged one, since HSE06's electronic permittivity changed by about that share in our tests. Uncorrected, its mean is 4.07. In our tests HSE06's electronic permittivity was 5% below the measured one in MnO, and 7 to 25% below PBEsol+U's in four oxides.", "Electronic permittivity ε∞, with the ions held: 4.17 along a, 4.11 along b and 4.07 along c, with a mean of 4.12. Well below the gap and above the vibrations, the mean gives a refractive index of 2.029, and the birefringence is 0.022.", "Born charges in e, as means over directions, with their range over an element's sites: Ba +2.80, Gd +3.84 to +3.91, Zn +2.12, O −2.57 to −2.50.", "Static permittivity, with the ions free and the cell held: 19.1 along a, 22.7 along b and 18.9 along c, with a mean of 20.2. Of the 16.1 that the ions add to the mean, 2.19 comes from the vibration at 292 cm⁻¹ (kinetic energy 79% O and 13% Zn), 1.96 from that at 212 cm⁻¹ (91% O) and 1.82 from that at 266 cm⁻¹ (75% O, 14% Gd and 11% Zn). The lowest vibration that adds 0.1 or more is at 71 cm⁻¹ (74% Ba and 22% Gd), and adds 0.23. The polar vibrations' mean frequency, weighted by what each adds and taken over inverse squares, is 150 cm⁻¹.", "Optical vibrations at Γ, without the longitudinal shift, run from 53 to 597 cm⁻¹, and number 105. The lowest one's kinetic energy is 51% Gd, 22% O and 19% Ba, and the highest one's 99% O. With the field that a long polar wave brings, the highest frequency in any direction is 603 cm⁻¹, and that vibration's kinetic energy is 92% O.", "For comparison, the crystal was relaxed again and calculated wholly in PBEsol, without dispersion forces. Its volume there is 1.1% smaller. That gives a mean electronic permittivity of 4.92 and a static one of 23.7, with the lowest vibration at 51 cm⁻¹."], "on_the_method": {"caveats": ["Our DFT code calculated the vibrations at Γ and the Born charges in r²SCAN+D3, from the forces and the Berry phases with atoms moved, for the relaxed crystal, in its magnetic order. Perturbation theory here doesn't take that functional with spin, so the electronic permittivity is HSE06's, on the same structure. The field's k-mesh was a little too coarse. So the response is corrected by half of the change that PBEsol shows from that mesh to a converged one, since HSE06's electronic permittivity changed by about that share in our tests. Uncorrected, its mean is 4.07. In our tests HSE06's electronic permittivity was 5% below the measured one in MnO, and 7 to 25% below PBEsol+U's in four oxides."]}}, "run_times": {"this_calculation": ["Our DFT code, r²SCAN+D3 finite-difference Γ-point phonons with their ground state (36 atoms, 16 k-points, spin-polarised): 33 min on 16 vCPUs (AMD EPYC).", "Our DFT code, r²SCAN+D3 single point with Berry-phase polarisation, 33 runs (36 atoms, 32 k-points, spin-polarised): 2.2 to 6.8 min each on 16 vCPUs, summing to 2.2 h.", "Our DFT code, HSE06 single point (36 atoms, 6 k-points, spin-polarised): 82 s on 16 vCPUs (AMD EPYC).", "Our DFT code, HSE06 DFPT permittivity and Born charges with their ground state (36 atoms, 6 k-points, spin-polarised): 17 min on 32 vCPUs (AMD EPYC).", "Our DFT code, PBEsol single point (36 atoms, 16 k-points, spin-polarised): 37 s on 4 vCPUs (AMD EPYC).", "Our DFT code, PBEsol single point, 2 runs (36 atoms, 80 k-points, spin-polarised): 44 to 50 s each on 16 vCPUs.", "Our DFT code, PBEsol single point with band energies, 8 runs (36 atoms, 80 k-points, spin-polarised): from 47 s to 3.2 min (both of those: bands at 6 k-points) on 16 vCPUs, summing to 12 min.", "Our DFT code, PBEsol DFPT permittivity and Born charges with their ground state, 2 runs (36 atoms, spin-polarised): 2.4 min (6 k-points) and 28 min (36 k-points, 144-point k-mesh for the field's response in a reduced basis) on 16 vCPUs.", "Our DFT code, PBEsol relaxation (36 atoms, 16 k-points, spin-polarised, 6 steps): 27 s on 16 vCPUs (AMD EPYC).", "Our DFT code, PBEsol DFPT Γ-point phonons, permittivity and Born charges with their ground state (36 atoms, 36 k-points, 144-point k-mesh for the field's response in a reduced basis, spin-polarised): 3.7 h on 16 vCPUs (Intel Xeon).", "Together these used 125 vCPU-hours."]}}